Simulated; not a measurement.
{"formula": "Y4RuGa", "space_group": "C2/c", "property": "plasma frequency and Fermi velocity", "method": {"name": "r²SCAN", "program": "The DFT code and BoltzTraP2 26.3.1", "known_error": "In our tests on 28 metals, its plasma frequencies missed the measured ones by 13% in the median and were mostly too high, most of all in the magnets Fe and FeSn, at 1.7 and 2.6 times the measured."}, "notes": ["BoltzTraP2 interpolated the bands from 1433 irreducible k-points. The sums over the Fermi surface are at 300 K, without spin–orbit coupling. The plasma frequency is Drude's, unscreened. All electrons are taken to have one mean free path λ, which isn't calculated. Correlations that make electrons heavier are left out.", "These are the figures of the magnetic order that is given, and can change much with that order."], "caution": "The crystal's structure or ground state is in some doubt; see the notes after the results.", "values": {"plasma_frequency_eV": 2.07, "rms_fermi_velocity_1e5_m_per_s": 2.31, "resistivity_times_mean_free_path_1e-16_ohm_m2": 28.3, "lowest_plasma_frequency_eV": 1.72, "highest_plasma_frequency_eV": 2.35, "resistivity_times_mean_free_path_along_best_axis_1e-16_ohm_m2": 22.9, "resistivity_times_mean_free_path_along_worst_axis_1e-16_ohm_m2": 39.0, "spin_polarisation_of_current_percent": -11}, "structure": {"cell": {"a": 8.944, "b": 13.291, "c": 6.269, "beta": 121.43}, "sites": [["Y", "8f", 0.1214, 0.1779, 0.0909], ["Y", "8f", 0.212, 0.4367, 0.2996], ["Ru", "4e", 0, 1.0005, 0.25], ["Ga", "4e", 0, 0.6325, 0.25]], "relaxed_in": "r²SCAN", "starting_structure": "a calculated one from the Alexandria database"}, "ground_state": {"method": "r²SCAN", "program": "dft", "energy_above_hull_meV_per_atom": 53, "magnetic_order": "ferromagnetic", "kind_of_order_is_decided_in_this_method": false}, "notes_on_the_results": {"notes": ["The plasma frequency is 2.35 eV at 3° from [10−1], 2.10 along b and 1.72 at 21° from the normal to the ab plane, with a root mean square of 2.07.", "The resistivity times λ is 22.9 × 10⁻¹⁶ Ω m² along [10−1], 27.4 along b and 39.0 at 22° from the normal to the ab plane, with a harmonic mean of 28.3.", "The mean plasma frequency is 1.38 eV for the majority spin and 1.55 eV for the minority spin, which add in squares. In these sums the two spins have 0.37 and 0.45 states per eV and atom, with root-mean-square velocities of 2.30 and 2.31 × 10⁵ m/s. With one relaxation time, the current's spin polarisation is 11%, in favour of the minority spin.", "The remaining notes are on the crystal's structure and ground state.", "The magnetic order is undecided, since the lowest states are too close to rank with confidence. DFT often gives a metal weak moments that the real one lacks, so this one's may not be real."]}, "run_times": {"this_property": ["r²SCAN single point with band energies, 8 runs (12 atoms, 288 k-points, spin-polarised): from 72 s (bands at 546 k-points) to 1.9 min (bands at 717 k-points) on 16 vCPUs (AMD EPYC), summing to 12 min.", "BoltzTraP2, band interpolation and Boltzmann transport, 4 runs (12 atoms, 17 bands): from 4 s (77 irreducible k-points) to 14 s (1,433 irreducible k-points) on 4 vCPUs (AMD EPYC), summing to 30 s.", "Together these used 3.3 vCPU-hours."]}}